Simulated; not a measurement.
{"formula": "Sc4CoTe", "space_group": "P2_1/m", "property": "Bader charges", "method": {"name": "r²SCAN, with Bader's analysis of the density", "program": "our DFT code", "known_error": "In our tests on over 100 crystals, our DFT code's and VASP's mean charges of an element differed by 0.01 e in the median, and by about 0.3 e at most, in perchlorates, where our DFT code's match a calculation with all the electrons."}, "notes": ["Sites are numbered by element in the order of the structure's list, and are given only where an element's atoms differ by 0.05 e or more.", "A Bader charge is not an oxidation state: in a salt it's usually smaller, and in an alloy it also counts how the atoms share the space.", "Our own script averages the atoms' charges, and gives any maximum of the density on a bond between two like atoms of a non-metal or metalloid to those atoms.", "Electrons between the atoms, as in an electride, count as an atom's unless the density has a maximum there.", "The values leave out spin–orbit coupling."], "caution": "The crystal's structure or ground state is in some doubt; see the notes after the results.", "structure": {"cell": {"a": 5.546, "b": 6.063, "c": 8.085, "beta": 109.8}, "sites": [["Sc", "2e", 0.1594, 0.25, 0.0958], ["Sc", "2e", 0.7105, 0.25, 0.6199], ["Sc", "4f", 0.3095, 0.5007, 0.8077], ["Co", "2e", 0.6991, 0.25, 0.9257], ["Te", "2e", 0.1496, 0.25, 0.4582]], "relaxed_in": "r²SCAN", "starting_structure": "a calculated one from the Alexandria database"}, "values": {"mean_charges_e": {"Sc": 1.16, "Co": -2.92, "Te": -1.71}, "charges_of_unlike_sites_e": {"Sc1": 1.29, "Sc2": 1.32, "Sc3": 1.01}, "mean_basin_volumes_Å3": {"Sc": 14.8, "Co": 31.2, "Te": 37.4}}, "ground_state": {"method": "r²SCAN", "program": "our DFT code", "energy_above_hull_meV_per_atom": 61, "magnetic_order": "antiferromagnetic", "kind_of_order_is_decided_in_this_method": false}, "notes_on_the_results": {"notes": ["The remaining notes are on the crystal's structure and ground state.", "The magnetic order is undecided, since the lowest states are too close to rank with confidence. Only some starts reach its moments, and DFT often gives such a metal moments that the real one lacks, so this one's may not be real."]}, "run_times": {"this_property": ["Our DFT code, r²SCAN single point with Bader charges (12 atoms, 350 k-points, spin-polarised): 2.9 min on 16 vCPUs (AMD EPYC)."]}}